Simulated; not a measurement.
{"formula": "C8H14O4", "space_group": "P2_1/c", "property": "electric field gradients and quadrupole couplings", "method": {"name": "r²SCAN+rVV10", "program": "dft", "known_error": "In our tests on 74 crystals, 83 quadrupole couplings of various elements lay typically 10% from the measured ones, and within 25% four times in five, though small ones can be far off."}, "notes": ["The gradients are for atoms at rest. Vzz is the tensor's principal value of largest size. A coupling is the size of eQVzz/h, for the isotope's tabulated quadrupole moment Q (Stone, IAEA, INDC(NDS)-0833, 2021). A site's number counts its element's sites in the structure's order.", "Our tests had no ²H. Where water or a CH₃, NH₃ or NH₄ group turns, a measured coupling is an average, and can be far smaller.", "The remaining notes are on the crystal's structure and ground state.", "In a crystal of molecules, the gap in r²SCAN+rVV10 was typically 35 to 45% narrower than by G₀W₀ in our tests."], "caution": "Some of these results are doubtful; see the notes after them.", "values": {"sites": {"C1": {"Vzz_1e21_V_per_m2": 3.13, "asymmetry": 0.84}, "C2": {"Vzz_1e21_V_per_m2": 0.8, "asymmetry": 0.26}, "C3": {"Vzz_1e21_V_per_m2": 5.33, "asymmetry": 0.16}, "C4": {"Vzz_1e21_V_per_m2": 0.69, "asymmetry": 0.3}, "H1": {"Vzz_1e21_V_per_m2": 2.79, "asymmetry": 0.03, "isotope": "2H", "quadrupole_coupling_size_MHz": 0.193, "highest_NQR_line_MHz": 0.146}, "H2": {"Vzz_1e21_V_per_m2": 2.8, "asymmetry": 0.03, "isotope": "2H", "quadrupole_coupling_size_MHz": 0.194, "highest_NQR_line_MHz": 0.147}, "H3": {"Vzz_1e21_V_per_m2": 2.83, "asymmetry": 0.02, "isotope": "2H", "quadrupole_coupling_size_MHz": 0.195, "highest_NQR_line_MHz": 0.148}, "H4": {"Vzz_1e21_V_per_m2": 2.77, "asymmetry": 0.03, "isotope": "2H", "quadrupole_coupling_size_MHz": 0.191, "highest_NQR_line_MHz": 0.145}, "H5": {"Vzz_1e21_V_per_m2": 2.81, "asymmetry": 0.03, "isotope": "2H", "quadrupole_coupling_size_MHz": 0.195, "highest_NQR_line_MHz": 0.147}, "H6": {"Vzz_1e21_V_per_m2": 2.76, "asymmetry": 0.03, "isotope": "2H", "quadrupole_coupling_size_MHz": 0.191, "highest_NQR_line_MHz": 0.145}, "H7": {"Vzz_1e21_V_per_m2": 2.68, "asymmetry": 0.08, "isotope": "2H", "quadrupole_coupling_size_MHz": 0.185, "highest_NQR_line_MHz": 0.143}, "O1": {"Vzz_1e21_V_per_m2": 14.3, "asymmetry": 0.21, "Vzz_axis": "at 32° to its shortest bond (to C)", "isotope": "17O", "quadrupole_coupling_size_MHz": 8.85, "highest_NQR_line_MHz": 2.63}, "O2": {"Vzz_1e21_V_per_m2": -15.3, "asymmetry": 0.06, "Vzz_axis": "at 90° to its shortest bond (to C)", "isotope": "17O", "quadrupole_coupling_size_MHz": 9.45, "highest_NQR_line_MHz": 2.83}}}, "structure": {"cell": {"a": 4.142, "b": 9.868, "c": 11.065, "beta": 90.96}, "sites": [["C", "4e", 0.1221, 0.0248, 0.0483], ["C", "4e", 0.1742, 0.2128, 0.2716], ["C", "4e", 0.3252, 0.2203, 0.1484], ["C", "4e", 0.3808, 0.1368, 0.6049], ["H", "4e", 0.0463, 0.7271, 0.7251], ["H", "4e", 0.1506, 0.0843, 0.5917], ["H", "4e", 0.1195, 0.1082, 0.2961], ["H", "4e", 0.3425, 0.2544, 0.3387], ["H", "4e", 0.5107, 0.1363, 0.5199], ["H", "4e", 0.5217, 0.0817, 0.6731], ["H", "4e", 0.5482, 0.1618, 0.1467], ["O", "4e", 0.1052, 0.1577, 0.0587], ["O", "4e", 0.3002, 0.55, 0.6046]], "relaxed_in": "r²SCAN+rVV10", "starting_structure": "a measured one from the Crystallography Open Database"}, "ground_state": {"method": "r²SCAN+rVV10", "program": "dft", "energy_above_hull_meV_per_atom": 148, "magnetic_order": "none"}, "notes_on_the_results": {"notes": ["By Löwdin's projections, O1's p orbital along the axis of Vzz holds 1.29 electrons, and the two across it 1.69 each on average; O2's p orbital along the axis of Vzz holds 1.81 electrons, and the two across it 1.47 each on average. These counts move charge from anions to cations, so they compare only between sites with like neighbours, and to about 0.03 electron. In our tests such counts followed large changes of a gradient, but not always those of about 10%.", "Where the asymmetry is near 1, Vzz's sign and axis say little.", "The remaining notes are on the crystal's structure and ground state.", "Its volume ends 5% smaller than in the measured structure from which it began. The calculation leaves out thermal and zero-point expansion."]}, "run_times": {"this_property": ["r²SCAN+rVV10 single point with electric field gradients (52 atoms, 84 k-points): 8 s on 16 vCPUs (AMD EPYC).", "r²SCAN+rVV10 single point (52 atoms, 84 k-points): 31 s on 16 vCPUs (Intel Xeon).", "Together these used 10 vCPU-minutes."]}}